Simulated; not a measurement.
{"formula": "TbCoGa", "space_group": "Pnma", "property": "magnetic ground state among collinear orders", "method": {"name": "r²SCAN", "program": "our DFT code", "known_error": "On metals of V to Ni other than oxides and halides in our tests, it told rightly whether a magnet has a net moment or is an antiferromagnet in 82 of 96, made strong magnets' net moments 14% too large on average, and gave moments to 13 of 22 that have no magnetic order. Its competing phases and elements may have used one too. Put on one zero, their energies agreed within 0.13 meV per atom in nine of ten, but about one magnetic run in fifty ended in another state."}, "notes": ["The moments are spins alone, and a site's is that within a sphere whose radius is about 0.4 of its atom's shortest bond.", "Tb is calculated as trivalent, with its 4f electrons held in the core, so their moment and levels are left out. Its PAW file is pslibrary's, regenerated with an added f projector that was set by agreement with VASP.", "r²SCAN puts the magnetic metals Cr, Fe and Co too low in energy beside many of their compounds, so one that has been made can seem unstable, most of all where that element is among its competing phases.", "r²SCAN can give a metal moments that are too large, or that the real one lacks, and can choose the wrong order."], "caution": "Some of these results are doubtful; see the notes after them.", "values": {"magnetic_order_without_4f_moments": "antiferromagnetic", "kind_of_order_is_decided_in_this_method": true, "net_moment_without_4f_moments_μB_per_formula_unit": 0.0, "site_moments_without_4f_moments_μB": {"Tb": [0.05, -0.05], "Co": [1.06, -1.06]}, "list_of_orders": [{"order": "the ground state's order (spins opposed in none of the Co–Co pairs at 3.90 Å, half at 4.04 Å and none at 6.47 Å)", "energy_meV_per_magnetic_atom": -25}, {"order": "spins opposed in none of the Co–Co pairs at 3.90 Å, half at 4.04 Å and all at 6.47 Å", "energy_meV_per_magnetic_atom": -24}, {"order": "spins opposed in half of the Co–Co pairs at 3.90 Å, half at 4.04 Å and half at 6.47 Å", "energy_meV_per_magnetic_atom": -21}, {"order": "spins opposed in half of the Co–Co pairs at 3.90 Å, all at 4.04 Å and half at 6.47 Å (0.8 μB on Co)", "energy_meV_per_magnetic_atom": -11.4}, {"order": "spins opposed in all of the Co–Co pairs at 3.90 Å, half at 4.04 Å and all at 6.47 Å (0.7 μB on Co)", "energy_meV_per_magnetic_atom": -7.4}, {"order": "parallel spins (0.5 μB on Co)", "energy_meV_per_magnetic_atom": 0}]}, "structure": {"cell": {"a": 6.738, "b": 4.131, "c": 7.613}, "sites": [["Tb", "4c", 0.025, 0.25, 0.1846], ["Co", "4c", 0.2744, 0.25, 0.8786], ["Ga", "4c", 0.154, 0.25, 0.5612]], "relaxed_in": "r²SCAN", "starting_structure": "a calculated one from the Materials Project"}, "ground_state": {"method": "r²SCAN", "program": "our DFT code", "energy_above_hull_meV_per_atom": 100}, "notes_on_the_results": {"notes": ["By their coarse meshes of k-points, the list's energies can be several meV off.", "Another structure of this formula, one from OQMD in space group Pnma too but with its atoms arranged differently, lies 67 meV per atom below the crystal.", "Spins are parallel out to 3.90 Å, and opposed in half of the Co–Co pairs at 4.11 Å and in all at 4.13 Å. The spins form (010) layers 2.1 Å apart, two up and two down.", "This is the lowest state found from 14 collinear starts. The list's distances and energies, per Co, are from rougher runs with fewer k-points, on the structure relaxed from parallel spins. With the two compared states relaxed and with the full k-points, this state lies 31 meV per Co below parallel spins. The list leaves out further states, from −6.3 up.", "In its magnetic order, a distortion strains the crystal by up to 0.4% and shifts atoms by up to 0.01 Å, which is averaged out in the structure that is given."]}}